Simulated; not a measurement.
{"formula": "La5PdSn2", "space_group": "Pbam", "property": "optical response and colour of a metal", "method": {"name": "r²SCAN", "program": "dft", "known_error": "In our tests on 21 metals, its reflectance near 633 nm missed the measured one by 4 percentage points in the median, but by 19 to 28 in copper, TiN and AuAl₂, and in an earlier test by 38 in VN."}, "notes": ["The spectrum is that of independent particles, without local fields or spin–orbit coupling. The free electrons' damping isn't calculated, but taken as 0.1 eV. The transitions between bands are smeared by 0.1 eV, and their lifetimes, which would smooth peaks and dips, are left out.", "A reflectance is a flat surface's at normal incidence, and the colour is that of its mirror reflection in daylight. They and ε are means over polarisations. The film is free-standing and has that mean ε, and the sunlight is AM1.5G. The sphere is far smaller than the wavelength, and a value for a range is a mean over photon energy.", "r²SCAN misplaces the f levels of La, so the transitions from or to them are unreliable.", "The lowest plasmon is taken as the first energy at which ε₁ rises through zero with an ε₂ under 2, or under 5 if that zero is sharp. The strongest peak of energy loss can lie far higher. Over 8 eV ε₁ often grazes zero, so the plasmon can be many eV wide, and another zero could have counted. Its energy hasn't been tested against measurement."], "values": {"unscreened_plasma_energy_of_free_electrons_eV": 1.62, "least_unscreened_plasma_energy_over_polarisations_eV": 1.16, "polarisation_of_plasmon_and_onset": "along c", "lowest_plasmon_eV": 11.91, "interband_onset_eV": null, "reflectance_percent": {"450 nm": 47, "550 nm": 48, "633 nm": 51, "650 nm": 51}, "permittivity_at_633_nm": {"ε1": -0.13, "ε2": 16}, "interband_ε2": {"0.5 eV": 55, "0.75 eV": 45, "1 eV": 28, "1.25 eV": 24, "1.5 eV": 23, "2 eV": 16, "3 eV": 9.8, "5 eV": 7.6}, "plasmonic_quality_−ε1/ε2_at_633_nm": 0.01, "colour_CIELAB": {"L*": 75, "a*": 2, "b*": 2, "C*": 3}, "sunlight_absorbed_by_an_opaque_piece_percent": 47, "daylight_through_a_10_nm_film_percent": 31, "width_of_hyperbolic_range_eV": 0.0, "absorption_of_a_small_sphere_in_water_um2_per_um3": {"400 to 700 nm": 20, "700 to 1350 nm": 6.1}, "mean_interband_ε2_from_800_to_2500_nm": 34}, "structure": {"cell": {"a": 8.306, "b": 13.043, "c": 4.807}, "sites": [["La", "2a", 0, 0, 0], ["La", "4g", 0.1529, 0.2861, 0], ["La", "4h", 0.1823, 0.5647, 0.5], ["Pd", "2c", 0, 0.5, 0], ["Sn", "4h", 0.0704, 0.8299, 0.5]], "relaxed_in": "r²SCAN", "starting_structure": "a calculated one from the Alexandria database"}, "ground_state": {"method": "r²SCAN", "program": "dft", "energy_above_hull_meV_per_atom": 0, "magnetic_order": "none"}, "notes_on_the_results": {"notes": ["The free electrons' plasma energy is 1.62 eV (1.3 along a, 1.2 along b and 2.2 along c). The plasmon is given for light polarised along c, where the crystal conducts best. That polarisation's ε₁ first rises through zero at 0.40 eV, but with an ε₂ of 67 that is too damped to count as a plasmon. The lowest zero that is sharp, or has little loss, is the plasmon at 11.91 eV.", "For light polarised along c, the ε₂ of the transitions between bands is already over 1 at 0.3 eV, the lowest energy that is looked at, so no onset is given. A clear window, in which it stays under 1 just above the plasmon, is looked for only where the plasmon lies under 5 eV.", "At 633 nm, by axis, ε is 2.9 + 17i along a, −2.5 + 15i along b and −0.86 + 15i along c. Depending on the polarisation, it reflects 49% along a, 53% along b and 50% along c, a contrast of 4 points.", "The absorption of a small sphere of it in water has no strong, clear peak between 0.5 and 5 eV, but rises to 67 μm² per μm³ by 5 eV. The sphere's plasmon needs ε₁ near −3.5 and a small ε₂.", "From 2.30 eV to 4.78 eV, ε₁ is negative for one polarisation and positive for another, and that is the widest of several such stretches. But to count as hyperbolic it has to be larger in size than ε₂ in both, and no such range is 0.05 eV wide. Within that stretch it comes nearest at 4.29 eV, where ε is −1.7 + 7.6i along a, 0.55 + 7.5i along b and 2.1 + 9.3i along c."]}, "run_times": {"this_property": ["r²SCAN single point with independent-particle optics (16 atoms, 112 k-points, 56-point k-mesh for the optics, 372 bands, k·p interpolation between the k-points): 9.4 min on 4 vCPUs (AMD EPYC)."]}}